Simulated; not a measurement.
{"material": "amorphous Si₄₄C₃₀H₂₆ at 2.052 g/cm³", "family": "covalent amorphous films", "design": {"base": "Si", "second": "C", "second_percent": 30, "third": "H", "third_percent": 26, "fourth": null, "fourth_percent": 0, "packing": 88}, "nominal_atomic_percent": {"C": 30.0, "H": 26.0, "Si": 44.0}, "method": "One cell of this glass, which learned potentials quenched from the melt and DFT then relaxed. One cell's values scatter about the glass's. Springs hindered gas molecules from forming while it was hot, and where there is Si they also hinder any O from bonding to C or H. The density is an input. So fast a quench leaves far more dangling bonds than a real film has, and the composition may really crystallise or unmix. VASP then calculated the cells in r²SCAN+rVV10 at one k-point, without spin. A cell counts as relaxed if no force is over 0.15 eV/Å. A learned potential proposes how the ions follow a strain or a field, and directions in which it slides are pinned. That can leave one cell's modulus a fifth too high. The moduli are Voigt's averages, an upper bound. Neighbours are counted within 0.4 Å of the sum of their covalent radii but not across four-membered rings, and their means are over the atoms other than hydrogen. The mean bond length averages each kind of bond's median, and leaves out bonds to hydrogen. The formation energy is from the elements' crystals and molecules, whose runs had their own cutoff and k-meshes, with no correction. The electrons' responses are plain r²SCAN's. The spectrum is of independent electrons on a finer mesh, with the empty bands raised by HSE06's shift. The index is at 633 nm, from ε∞ in a finite field, with that spectrum's dispersion. A defect's absorption can pull a cell's index below √ε∞.", "check_against_measurements": {"summary": "Against measurements on deposited films, at their measured densities, this method's mean error, and its root-mean-square error in a change, were: Young's modulus 15% high and 31% (9 cases, and 4 with no value); index 31% high and 76% (10 cases, and 7 with no value); dielectric constant κ 4% low and 23% (13 cases, and 1 with no value). Over amorphous materials of all sorts, they were 1% high and 2% for 50 bond lengths, and 1% high and 13% for 53 coordination numbers. The index did no better than predicting no change. No formation energy or thermal conductivity was compared.", "properties": {"Young's modulus": {"bar": "missed, with an error in a change of 31%, against a bar of 22% and 143% for predicting no change", "least_change_taken_as_resolved": "37%"}, "dielectric constant κ": {"bar": "missed, with an error in a change of 23%, against a bar of 15% and 40% for predicting no change", "least_change_taken_as_resolved": "27%"}, "mean bond length": {"bar": "missed, with an error in a change of 2.7% among films, against a bar of 2% and 22% for predicting no change", "least_change_taken_as_resolved": "4%"}, "mean coordination number": {"bar": "missed, with an error in a change of 13% (15% among films), against a bar of 10% and 69% for predicting no change", "least_change_taken_as_resolved": "17%"}}, "failed": {"refractive index": "an error in a change of 76%, against a bar of 3.5% and 18% for predicting no change"}}, "caution": "Some of these results are doubtful; see the notes after them.", "atoms_in_the_cell": {"C": 37, "H": 32, "Si": 54}, "density_g_per_cm3": 2.052, "youngs_modulus_gpa": 89.276, "mean_coordination": 3.978, "mean_bond_length_angstrom": 1.955, "formation_energy_ev_per_atom": 0.107, "pressure_gpa": -1.385, "bulk_modulus_gpa": 52.546, "shear_modulus_gpa": 36.684, "hse06_gap_between_levels_at_gamma_ev": 0.238, "failures": ["It gave no response to a field. Its gap in r²SCAN is under 0.25 eV, which is too narrow for a finite field."], "structure_from_the_learned_potential": {"cubic_cell_side_angstrom": 11.728, "positions_angstrom": {"C": [[10.267, 6.826, 6.714], [0.605, 5.878, 1.916], [7.81, 6.117, 5.12], [4.292, 0.484, 5.691], [7.499, 8.467, 6.899], [10.57, 4.931, 4.297], [6.331, 8.586, 9.283], [5.946, 8.307, 4.274], [7.288, 1.208, 6.825], [5.99, 3.936, 6.525], [0.375, 4.265, 6.922], [9.443, 7.015, 2.378], [5.573, 3.104, 1.3], [0.222, 7.694, 4.348], [7.952, 4.247, 2.705], [9.3, 1.953, 4.242], [4.648, 9.5, 7.028], [3.089, 7.452, 2.805], [9.069, 8.887, 4.534], [3.109, 9.117, 4.938], [7.408, 1.187, 1.867], [0.459, 2.352, 4.567], [6.246, 2.13, 4.156], [1.97, 5.174, 4.431], [3.408, 2.697, 4.55], [10.464, 1.365, 6.885], [1.663, 1.766, 7.389], [7.648, 5.936, 8.208], [3.119, 4.955, 1.518], [7.585, 3.081, 9.1], [3.14, 4.054, 7.181], [9.111, 3.835, 6.691], [7.098, 10.768, 5.011], [5.198, 5.147, 3.816], [5.017, 6.661, 6.598], [7.712, 9.767, 1.98], [1.897, 7.021, 6.917]], "H": [[10.052, 4.862, 0.879], [6.17, 5.834, 1.328], [8.468, 4.206, 1.739], [0.111, 9.113, 6.727], [4.348, 4.326, 10.869], [9.206, 11.428, 0.401], [1.646, 11.377, 9.311], [11.131, 4.762, 10.64], [10.816, 3.033, 2.3], [1.055, 6.101, 9.433], [2.195, 7.339, 0.03], [10.766, 6.956, 11.685], [5.154, 2.069, 8.345], [6.544, 5.219, 10.743], [9.422, 8.647, 0.128], [5.028, 5.118, 8.828], [1.504, 3.639, 9.596], [3.147, 2.562, 0.187], [6.755, 9.904, 1.46], [5.415, 9.268, 0.09], [0.915, 3.406, 0.514], [2.279, 10.818, 6.923], [4.305, 10.556, 9.622], [3.263, 7.01, 9.299], [8.081, 3.338, 0.169], [1.369, 8.469, 9.208], [5.152, 6.933, 11.191], [4.469, 9.903, 2.586], [1.417, 9.623, 2.817], [9.182, 8.256, 8.912], [10.803, 9.389, 2.477], [7.295, 7.784, 0.192]], "Si": [[4.043, 3.725, 0.466], [0.632, 0.478, 4.317], [7.399, 9.389, 3.75], [3.456, 5.646, 3.301], [8.578, 11.477, 1.759], [10.411, 8.32, 3.441], [4.298, 8.744, 3.51], [10.691, 3.102, 3.786], [11.148, 11.392, 6.43], [1.879, 7.142, 8.781], [3.495, 10.577, 6.101], [9.103, 10.611, 5.256], [7.207, 11.674, 8.299], [10.673, 6.158, 1.201], [3.226, 2.139, 6.346], [9.382, 3.474, 8.509], [7.838, 2.438, 3.278], [8.873, 5.581, 3.636], [0.388, 5.915, 3.764], [4.71, 4.966, 7.377], [9.882, 5.191, 9.972], [6.213, 0.659, 5.381], [2.279, 6.624, 1.326], [6.421, 7.298, 7.845], [0.194, 7.715, 6.241], [3.514, 0.919, 3.97], [6.42, 2.581, 7.733], [3.586, 7.946, 6.412], [6.198, 9.349, 5.915], [5.31, 10.081, 8.634], [5.196, 3.505, 4.801], [10.415, 1.414, 8.826], [8.955, 2.031, 6.097], [1.805, 8.529, 3.745], [6.19, 4.663, 2.243], [5.959, 8.153, 11.008], [0.811, 0.346, 8.294], [1.923, 5.19, 6.277], [7.966, 1.429, 9.961], [0.217, 2.433, 6.375], [1.839, 3.381, 3.897], [7.564, 4.808, 9.751], [7.622, 4.902, 6.562], [8.73, 7.604, 5.815], [7.916, 9.379, 8.471], [10.533, 4.963, 6.207], [1.425, 4.147, 1.7], [9.424, 6.706, 8.378], [8.566, 8.266, 1.272], [1.65, 3.495, 8.14], [5.574, 1.553, 2.485], [7.097, 2.224, 0.373], [9.984, 0.275, 3.605], [5.992, 6.534, 4.868]]}}, "structure_relaxed_by_dft": {"cubic_cell_side_angstrom": 11.728, "positions_angstrom": {"C": [[10.271, 6.831, 6.715], [0.614, 5.866, 1.908], [7.813, 6.126, 5.133], [4.297, 0.5, 5.668], [7.493, 8.487, 6.913], [10.578, 4.932, 4.301], [6.271, 8.584, 9.29], [5.944, 8.31, 4.278], [7.29, 1.234, 6.823], [5.984, 3.949, 6.535], [0.381, 4.261, 6.917], [9.449, 7.014, 2.39], [5.619, 3.112, 1.266], [0.223, 7.694, 4.341], [7.961, 4.261, 2.72], [9.297, 1.96, 4.262], [4.611, 9.497, 7.017], [3.101, 7.435, 2.816], [9.068, 8.891, 4.543], [3.11, 9.127, 4.92], [7.433, 1.197, 1.88], [0.444, 2.318, 4.549], [6.263, 2.153, 4.177], [1.97, 5.147, 4.423], [3.439, 2.683, 4.502], [10.451, 1.387, 6.911], [1.667, 1.746, 7.373], [7.647, 5.944, 8.218], [3.12, 4.936, 1.52], [7.567, 3.107, 9.104], [3.147, 4.023, 7.161], [9.108, 3.852, 6.694], [7.093, 10.772, 5.028], [5.206, 5.145, 3.817], [5.019, 6.658, 6.592], [7.716, 9.765, 1.974], [1.906, 7.002, 6.9]], "H": [[10.058, 4.847, 0.875], [6.151, 5.85, 1.326], [8.495, 4.203, 1.761], [0.147, 9.109, 6.747], [4.369, 4.376, 10.866], [9.275, 11.462, 0.466], [1.665, 11.391, 9.319], [11.187, 4.804, 10.627], [10.777, 3.027, 2.292], [1.098, 6.075, 9.445], [2.2, 7.354, 0.034], [10.779, 6.971, 11.702], [5.138, 2.076, 8.347], [6.577, 5.276, 10.79], [9.361, 8.588, 0.104], [4.998, 5.138, 8.849], [1.521, 3.595, 9.622], [3.187, 2.57, 0.157], [6.754, 9.915, 1.463], [5.379, 9.229, 0.11], [0.914, 3.401, 0.516], [2.252, 10.858, 6.899], [4.273, 10.583, 9.585], [3.289, 7.05, 9.284], [8.205, 3.335, 0.2], [1.341, 8.458, 9.191], [4.973, 6.942, 11.146], [4.477, 9.888, 2.564], [1.442, 9.587, 2.764], [9.207, 8.22, 8.939], [10.826, 9.383, 2.461], [7.199, 7.678, 0.234]], "Si": [[4.07, 3.74, 0.45], [0.581, 0.402, 4.279], [7.395, 9.388, 3.746], [3.457, 5.629, 3.311], [8.6, 11.476, 1.803], [10.405, 8.325, 3.434], [4.303, 8.741, 3.503], [10.689, 3.102, 3.788], [11.109, 11.405, 6.439], [1.89, 7.138, 8.772], [3.479, 10.602, 6.082], [9.07, 10.612, 5.302], [7.181, 11.673, 8.275], [10.671, 6.154, 1.21], [3.221, 2.136, 6.311], [9.362, 3.488, 8.514], [7.848, 2.455, 3.304], [8.882, 5.593, 3.647], [0.394, 5.912, 3.76], [4.701, 4.971, 7.389], [9.914, 5.178, 9.977], [6.211, 0.68, 5.379], [2.294, 6.613, 1.325], [6.422, 7.305, 7.863], [0.198, 7.712, 6.239], [3.575, 0.913, 3.869], [6.408, 2.6, 7.735], [3.596, 7.944, 6.398], [6.186, 9.35, 5.918], [5.293, 10.101, 8.614], [5.205, 3.513, 4.811], [10.399, 1.435, 8.853], [8.956, 2.057, 6.107], [1.808, 8.522, 3.738], [6.209, 4.673, 2.237], [5.872, 8.108, 10.996], [0.812, 0.323, 8.287], [1.929, 5.167, 6.262], [7.904, 1.437, 9.953], [0.223, 2.437, 6.359], [1.841, 3.343, 3.892], [7.575, 4.845, 9.777], [7.619, 4.919, 6.582], [8.724, 7.615, 5.832], [7.904, 9.399, 8.504], [10.531, 4.972, 6.21], [1.427, 4.139, 1.699], [9.442, 6.698, 8.402], [8.506, 8.223, 1.256], [1.659, 3.477, 8.148], [5.616, 1.576, 2.488], [7.177, 2.255, 0.394], [9.972, 0.266, 3.653], [5.998, 6.532, 4.87]]}}, "notes_on_the_results": {"known_limit": "A later test found that the cells of amorphous Si₄₄C₃₀H₂₆ at 2.052 g/cm³ (a packing of 88) have partly unmixed. On average, H is 49% of the atoms in a cell's richer half and 9% in the other, where a random mix would give about 33% and 19%. The means over the cells may therefore depend on their size, and needn't be a uniform film's. "}, "run_times": ["melt and quenches on learned NEPs in LAMMPS, and an anneal on PET-MAD-S 1.6, 6 runs (123 to 124 atoms): 3,350 to 3,438 s each on 4 vCPUs (Intel Xeon).", "r²SCAN+rVV10 relaxation in VASP, 4 runs (123 atoms): 397 to 768 s each on 16 vCPUs (AMD EPYC, Intel Xeon).", "r²SCAN response to a field in VASP, with no result: 133 s on 16 vCPUs (AMD EPYC).", "r²SCAN+rVV10 elastic constants in VASP, 4 runs (123 atoms): 1,252 to 1,551 s each on 16 vCPUs (AMD EPYC).", "HSE06 levels in VASP, 2 runs (123 atoms): 97 to 157 s each on 16 vCPUs (AMD EPYC).", "r²SCAN optical spectrum in VASP, 2 runs (123 atoms): 580 to 650 s each on 16 vCPUs (AMD EPYC).", "r²SCAN response to a field in VASP (123 atoms): 977 s on 16 vCPUs (AMD EPYC).", "r²SCAN+rVV10 force constants in VASP (123 atoms): 844 s on 16 vCPUs (AMD EPYC)."]}